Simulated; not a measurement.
{"formula": "Ag2ZnSiO4", "space_group": "Pc", "property": "core-level binding energy in X-ray photoemission", "of": {"line": "Ag 3d5/2"}, "method": {"name": "HSE06 without the valence electrons' spin–orbit coupling, with a core electron taken out of one atom in a supercell of 64 atoms, and the valence electrons relaxed (ΔSCF)", "program": "dft", "known_error": "In our tests without moments, this calculation in HSE06 put 15 measured lines of elements past Ti too low by 0.4 to 2.8 eV, so only differences between one element's crystals should be set against measurements."}, "notes": ["The hole leaves the supercell charged. The DFT code adds 0.55 eV for its periodic images, with the electrons' permittivity of 4.0 to 4.1 that it gives in r²SCAN.", "Counted from the valence band's top, an energy tells as much of that top as of the atom's charge, and a spectrum that is counted from the Fermi level would lie higher.", "The sites of Ag are numbered as the structure lists them, and a value without a site is the mean over its atoms.", "The energies are the calculation's own, with no measured line to set their scale. In the supercell, the DFT code's search for a lower state of the electrons was off. Satellites, vibrations and surfaces are left out.", "The remaining notes are on the crystal's structure and ground state.", "r²SCAN puts Cu's and Ag's filled d levels too high, so such a compound's gap is typically 0.8 to 1.5 eV too narrow, and can close."], "values": {"binding_energy_from_the_valence_band_top_eV": 364.01, "binding_energy_from_the_valence_band_top_by_site_eV": {"Ag1": 363.91, "Ag2": 364.11}, "counted_from": "the valence band's top"}, "structure": {"cell": {"a": 5.468, "b": 5.454, "c": 8.779, "beta": 127.53}, "sites": [["Ag", "2a", 0, 0.1992, 0], ["Ag", "2a", 0.2194, 0.2986, 0.7348], ["Zn", "2a", 0.4805, 0.1912, 0.4919], ["Si", "2a", 0.7337, 0.3117, 0.2436], ["O", "2a", 0.0643, 0.2892, 0.2812], ["O", "2a", 0.4735, 0.154, 0.0509], ["O", "2a", 0.6248, 0.4012, 0.7109], ["O", "2a", 0.7683, 0.2069, 0.4305]], "relaxed_in": "r²SCAN", "starting_structure": "a measured one from the Crystallography Open Database"}, "ground_state": {"method": "r²SCAN", "program": "dft", "energy_above_hull_meV_per_atom": 15, "magnetic_order": "none"}, "notes_on_the_results": {"notes": ["The same calculation in plain r²SCAN gives a mean of 366.99 eV. Part of that difference is the core's own, and alike in all of the element's crystals."]}, "run_times": {"this_property": ["HSE06 single point (16 atoms, 32 k-points): 63 s on 16 vCPUs (Intel Xeon).", "r²SCAN DFPT permittivity and Born charges with their ground state (16 atoms, 150 k-points, 600-point k-mesh for the field's response in a reduced basis): 9.2 min on 16 vCPUs (Intel Xeon).", "pydefect, image-charge correction: 1 s on 4 vCPUs (Intel Xeon).", "HSE06 ΔSCF core-level binding energy from a ground state and a spin-polarised core-hole run, 2 runs (64 atoms, 2×2×2 k-mesh): 24 to 28 min each on 32 vCPUs (AMD EPYC).", "r²SCAN single point (16 atoms, 32 k-points): 13 s on 4 vCPUs (Intel Xeon).", "r²SCAN ΔSCF core-level binding energy from a ground state and a spin-polarised core-hole run, 2 runs (64 atoms, 2×2×2 k-mesh): 47 to 62 s each on 16 vCPUs (AMD EPYC).", "Together these used 31 vCPU-hours."]}}